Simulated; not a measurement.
{"molecule": "aniline", "what": "The cross section and rate for the ionisation of aniline by electrons, with its polarisability, in the gas", "formula": "C6H7N", "smiles": "Nc1ccccc1", "about": "Each species is calculated as one molecule in vacuum, in its lowest form found. Molecules are chosen to fill series, and some have never been made.", "series": ["The ions of the benzenes PhX, in the gas", "The ions of the anilines 4-XC6H4NH2, in the gas", "The ions of the primary amines RNH2, in the gas"], "method": {"structure": "The lowest form found of the neutral, a singlet, from starts that the learned potential OrbMol-v2 proposed. It was relaxed in ωB97X-D3(BJ), in PySCF.", "cross_section": "The binary-encounter-Bethe (BEB) model of Kim and Rudd (Phys. Rev. A 50, 3954), a formula with no fitted constant, on the binding and kinetic energies of Hartree–Fock orbitals from PySCF 2.15.1. Those are in def2-TZVP. The level with the largest share (98%) of the orbital that ωB97X-D3(BJ)'s ion lacks is moved to ωB97M-V's vertical ionisation energy, as is any that lies above that, and the others keep Hartree–Fock's energies, which are often too deep. The rates depend strongly on those levels, so they're rougher than the peak. It's the total over all the ions that a collision gives, but leaves out excitation followed by autoionisation. Orbitals of like energies are listed together.", "on_G₀W₀'s_levels": "The same sum, on ωB97X-D3(BJ)'s orbitals in that basis, with their binding energies from PySCF's G₀W₀ (density-fitted, by analytic continuation), and with no level moved. Each estimates a band of the photoelectron spectrum, without spin–orbit coupling, though beyond about 20 eV a real band often breaks up into satellites. Levels that DFT puts deeper than 40 eV only keep DFT's energies, and are marked so. A level's make-up is Löwdin's, in the free atoms' orbitals.", "dipole_and_polarisability": "ωB97M-V without its VV10 term, in PySCF, with all electrons in x2c-TZVPPall and diffuse functions. The polarisability is the electronic part alone, from the dipole in small static fields."}, "checks_against_measurements": ["On 13 measured peak cross sections of main-group molecules (etchants, CO2 and halides of Si, Ga, Ge and Sn), BEB on Hartree–Fock's levels is off by a mean of 1.54 Å² (20.6%), and it misses the limits that were set beforehand (20% in values, 50% in their differences, and 85% of those with the right sign). Its mean signed error is -9.8%, and its largest is 3.71 Å². Its differences between related molecules are 38% off, and 10 of the 11 that are clearly not zero have the right sign. On those 13, BEB on G₀W₀'s levels is off by 22.7%, and misses the limits too. On 7 more (alcohols, oxides of nitrogen and C2H2), which are too few to judge, the two are off by 12.5% and 20.6%, or 16.1% and 19.5% with a rough value for SiMe4.", "The rates, and the cross sections away from the peak, aren't checked.", "On 240 measured photoelectron bands up to 20 eV, of 50 small closed-shell molecules with no metal (matched in order), G₀W₀ is off by a mean of 0.24 eV (1.6%) and at most 1.0 eV, which passes the limit of 3% that was set beforehand. On 58 measured first bands of closed shells, many with heavy atoms, G₀W₀ is off by a mean of 0.15 eV (1.3%) and at most 0.5 eV, which passes the limit of 3% that was set beforehand. Radicals' aren't checked.", "On 16 measured polarisabilities (of hydrides, halides, three metallocenes and OsO4), ωB97M-V is off by a mean of 0.31 Å³ (3.6%), which passes the limit of 6% that was set beforehand, as do its trends. Its mean signed error is -2.2%, and its largest is 0.93 Å³. Its differences between related molecules are 11% off, and 23 of the 23 that are clearly not zero have the right sign."], "vertical_ionisation_energy_eV": {"ωB97M-V": 7.92, "PBE0-D3(BJ)": 7.84, "r²SCAN-D4": 7.77, "B2GP-PLYP-D3(BJ)": 7.99, "CCSD(T)": 8.04}, "Hartree–Fock_orbitals_[binding_eV,kinetic_eV,electrons]": [[8.0, 33.7, 2, "moved to the ionisation energy"], [9.1, 28.0, 2], [12.2, 33.4, 2], [13.2, 37.6, 2], [13.7, 37.9, 2], [14.5, 29.8, 2], [15.7, 32.7, 2], [16.1, 40.6, 2], [16.2, 35.2, 2], [17.8, 36.4, 2], [18.6, 36.6, 2], [19.1, 29.9, 2], [22.0, 40.8, 2], [22.5, 37.7, 2], [26.7, 44.5, 2], [27.4, 42.0, 2], [30.6, 41.3, 2], [33.2, 47.3, 2], [305.7, 435.9, 12], [423.5, 601.8, 2]], "BEB_cross_section_Å²": {"8 eV": 0.0171, "10 eV": 0.63, "12 eV": 1.42, "15 eV": 2.83, "20 eV": 5.72, "30 eV": 10.3, "50 eV": 14.2, "70 eV": 15.1, "100 eV": 14.7, "200 eV": 11.7, "500 eV": 6.88, "1000 eV": 4.17}, "its_peak": {"eV": 74, "Å²": 15.1}, "BEB_rate_coefficient_for_Maxwellian_electrons_m³_per_s": {"kT = 2 eV": {"value": 7.4e-16, "with_the_methods'_highest_and_lowest_ionisation_energies": [7.1e-16, 7.9e-16]}, "kT = 3 eV": {"value": 4.4e-15, "with_the_methods'_highest_and_lowest_ionisation_energies": [4.3e-15, 4.6e-15]}, "kT = 5 eV": {"value": 2.3e-14, "with_the_methods'_highest_and_lowest_ionisation_energies": [2.3e-14, 2.4e-14]}, "kT = 10 eV": {"value": 1.1e-13, "with_the_methods'_highest_and_lowest_ionisation_energies": [1.1e-13, 1.1e-13]}}, "on_G₀W₀'s_levels": {"G₀W₀_levels_[binding_eV,kinetic_eV,electrons,make-up]": [[8.0, 37.5, 2, "68% C 2p, 29% N 2p"], [9.1, 30.0, 2, "98% C 2p"], [11.2, 35.0, 2, "54% C 2p, 42% N 2p"], [12.1, 38.2, 2, "68% C 2p, 30% H 1s"], [12.6, 39.1, 2, "69% C 2p, 24% H 1s"], [13.1, 28.4, 2, "77% C 2p"], [14.3, 33.8, 2, "70% C 2p, 25% H 1s"], [14.5, 40.9, 2, "74% C 2p"], [14.8, 35.7, 2, "62% C 2p, 24% H 1s"], [16.2, 37.9, 2, "35% C 2p, 31% H 1s"], [17.2, 37.6, 2, "44% N 2p, 25% C 2p"], [17.4, 30.2, 2, "52% C 2p, 23% H 1s"], [19.7, 39.8, 4, "45% C 2p, 26% C 2s"], [23.0, 45.4, 2, "49% C 2s, 27% C 2p"], [23.4, 42.7, 2, "59% C 2s, 27% C 2p"], [25.9, 41.9, 2, "56% C 2s, 23% C 2p"], [28.5, 48.2, 2, "42% N 2s, 28% C 2s"], [279.7, 435.4, 12, "99% C 1s", "DFT's"], [392.2, 601.3, 2, "100% N 1s", "DFT's"]], "BEB_cross_section_Å²": {"8 eV": 0.00519, "10 eV": 0.568, "12 eV": 1.39, "15 eV": 3.2, "20 eV": 6.71, "30 eV": 12.0, "50 eV": 16.2, "70 eV": 17.0, "100 eV": 16.5, "200 eV": 13.0, "500 eV": 7.59, "1000 eV": 4.6}, "its_peak": {"eV": 72, "Å²": 17.0}, "BEB_rate_coefficient_for_Maxwellian_electrons_m³_per_s": {"kT = 2 eV": 7.6e-16, "kT = 3 eV": 4.8e-15, "kT = 5 eV": 2.6e-14, "kT = 10 eV": 1.2e-13}, "agreement": "Its first level, at 7.97 eV, is 1% above ωB97M-V's vertical ionisation energy. Its peak is 13% above that on Hartree–Fock's levels, and its rate at kT = 3 eV is 8% above theirs."}, "in_ωB97M-V": {"dipole_moment_D": 1.51, "mean_polarisability_Å³": 12.1}, "atoms_in_ωB97X-D3(BJ)_Å": "N 0.000 0.000 0.000; C -1.374 0.139 -0.227; C -2.226 -0.975 -0.155; C -3.600 -0.824 -0.331; C -4.154 0.433 -0.581; C -3.308 1.542 -0.652; C -1.933 1.402 -0.478; H 0.575 0.725 -0.400; H 0.373 -0.920 -0.176; H -1.802 -1.964 0.046; H -4.246 -1.705 -0.271; H -5.233 0.547 -0.719; H -3.724 2.535 -0.848; H -1.279 2.278 -0.531", "run_times": ["ωB97X-D3(BJ) relaxations of a neutral species, with its vibrations, and its single points in four functionals and with spin–orbit coupling, and its ions at that structure, its Hartree–Fock orbitals and its dipole in small fields, in PySCF (14 atoms): 294 s on 8 vCPUs (AMD EPYC).", "ωB97X-D3(BJ) single points of a neutral and its cation, with the neutral's Hartree–Fock orbitals and G0W0 levels, in PySCF (14 atoms): 55 s on 4 vCPUs (AMD EPYC)."]}